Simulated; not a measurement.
{"formula": "Ag2TeO4", "space_group": "C2/c", "property": "surface energy and band edges", "of": {"face": "(1 0 1)", "terminations": ["AgO (out of Ag2TeO4), with 2 O at 0.97 Å, Te at 1.38 Å, Ag (out of AgO) at 1.47 Å and O at 1.72 Å beneath it as cut", "O (out of AgO), with AgTeO3 (out of Ag2TeO4) at 1.56 Å and 2 O at 2.55 Å beneath it as cut"]}, "method": {"name": "r²SCAN on a slab", "program": "dft"}, "notes": ["The cut isn't flat, but goes round some atoms.", "The slab's two sides differ, so its energy and stress are their means, and any pair of numbers is in the order of the terminations.", "The slab is bare and stoichiometric. A learned potential (PET-OMat) chose its cut.", "The values leave out spin–orbit coupling.", "The remaining notes are on the crystal's structure and ground state.", "r²SCAN puts Cu's and Ag's filled d levels too high, so such a compound's gap is typically 0.8 to 1.5 eV too narrow, and can close."], "caution": "Some of these results are doubtful; see the notes after them.", "structure": {"cell": {"a": 8.994, "b": 9.294, "c": 13.72, "beta": 90.92}, "sites": [["Ag", "4e", 0, 0.0404, 0.25], ["Ag", "4e", 0, 0.7194, 0.25], ["Ag", "8f", 0.1335, 0.3522, 0.5679], ["Ag", "8f", 0.1774, 0.4399, 0.3252], ["Te", "4a", 0, 0, 0], ["Te", "8f", 0.2064, 0.2932, 0.1042], ["O", "8f", 0.0423, 0.1548, 0.0961], ["O", "8f", 0.0842, 0.4396, 0.1504], ["O", "8f", 0.1213, 0.0756, 0.8927], ["O", "8f", 0.1604, 0.1125, 0.5469], ["O", "8f", 0.1645, 0.3454, 0.9665], ["O", "8f", 0.2363, 0.2862, 0.7749]], "relaxed_in": "r²SCAN", "starting_structure": "a calculated one from the Materials Project", "slab": {"atoms": 210, "thickness_A": 18.7, "surface_cell": {"a": 9.29, "b": 16.53, "gamma": 90.0}}}, "values": {"mean_surface_energy_J_per_m2": null, "ionisation_energy_eV": null, "electron_affinity_eV": null}, "ground_state": {"method": "r²SCAN", "program": "dft", "energy_above_hull_meV_per_atom": 0, "magnetic_order": "none"}, "notes_on_the_results": {"notes": ["As cut, the slab seems to have an electric field inside, from a polar cut or from charge that passes between its sides, and it wasn't relaxed. Another termination of this face needn't have one. Such a field tilts a slab's levels, and makes its energy depend on its thickness. So its figures are unreliable, and none is given as a value.", "The cut breaks 10.4 Ag–O (2.15 to 2.47 Å) and 2.6 Te–O (1.97 to 1.98 Å) bonds per nm², besides 9.1 Ag–O (2.69 to 2.93 Å) contacts, for the two new faces together.", "The remaining notes are on the crystal's structure and ground state.", "The ground state's band edges weren't searched for again with spin–orbit coupling, so its gap with that may be too wide."], "on_the_method": {"known_error": "None applies, since it gives no value."}}, "run_times": {"this_property": ["The learned potential PET-OMat, first guess at the structure, which DFT may not use (42 atoms): 15 s on 4 vCPUs (AMD EPYC).", "The learned potential PET-OMat, screening and relaxations of candidate slabs, 4 runs: from 5.0 min (at most 128 atoms, 1 face) to 20 min (at most 128 atoms, 13 faces) on 16 vCPUs (Intel Xeon), summing to 36 min.", "r²SCAN relaxation in a fixed cell (168 atoms, 3 k-points, cell with vacuum, 8 steps): 8 s on one H100 GPU.", "r²SCAN relaxation in a fixed cell, 5 runs (cell with vacuum): from 2.0 min (126 atoms, 6 k-points, 7 steps) to 7.0 min (168 atoms, 9 k-points, 5 steps) on 16 vCPUs, summing to 22 min.", "r²SCAN relaxation in a fixed cell (210 atoms, 12 k-points, cell with vacuum, 11 steps): 11 min on 32 vCPUs (AMD EPYC).", "r²SCAN single point, 12 runs: from 19 s (84 atoms, 4 k-points, cell with vacuum) to 14 min (210 atoms, 24 k-points, cell with vacuum) on 16 vCPUs, summing to 55 min.", "r²SCAN single point (42 atoms, 104 k-points): 2.5 min on 4 vCPUs (Intel Xeon 6975P-C).", "r²SCAN single point with band energies, 5 runs: from 10 s (42 atoms, 30 k-points, bands at 1 k-point) to 14 min (210 atoms, 24 k-points, bands at 12 k-points, cell with vacuum) on 16 vCPUs, summing to 35 min.", "HSE06 single point with band energies (42 atoms, 30 k-points, bands at 1 k-point): 62 s on 32 vCPUs (AMD EPYC).", "HSE06 single point (84 atoms, 4 k-points, cell with vacuum): 3.0 min on 16 vCPUs (AMD EPYC).", "Together these used 47 vCPU-hours and 8 s of an H100.", "These runs were for 4 cuts of its faces together."]}}